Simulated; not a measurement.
{"formula": "FeCo3", "space_group": "Fm-3m", "property": "dilute substitutional solute", "of": {"solute": "Mo"}, "method": {"name": "r²SCAN supercell, relaxed in a fixed cell and corrected for its strain", "program": "dft", "known_error": "In pure non-magnetic metals, plain r²SCAN missed 22 measured heats of solution by 0.13 eV on average and up to 0.5, 32 changes of volume by 0.6 Å³ and up to 3.8, with transition metals' the worst, and 18 bindings with a vacancy by 0.07 eV and up to 0.2, and all three heats at saturation were 0.3 to 0.7 eV too high; no compound was checked; no magnet was checked in this functional."}, "notes": ["One atom of Mo took the place of one of Fe or Co in a ferromagnetic supercell of 64 atoms that repeats every 9.8 Å, and the atoms were relaxed in the fixed cell. Each of three unlike sites was calculated.", "No site between the atoms was calculated. Each relaxation kept its starting symmetry, so a lower form with less would have been missed. Zero-point motion and the entropy of vibrations are left out.", "An element's sites are numbered in the order in which the structure lists them.", "The remaining notes are on the crystal's structure and ground state.", "r²SCAN puts the magnetic metals Cr, Fe and Co too low in energy beside many of their compounds, so one that has been made can seem unstable, most of all where that element is among its competing phases.", "r²SCAN can give a metal moments that are too large, or that the real one lacks, and can choose the wrong order."], "values": {"replaces": "Fe", "heat_of_solution_from_its_element_eV": 1.04, "chemical_potential_of_the_replaced_atom_for_that_heat_from_its_element_eV": -0.44, "heat_of_solution_at_saturation_eV": 1.04, "change_of_volume_Å3_per_solute_atom": 3.5}, "structure": {"cell": {"a": 5.634}, "sites": [["Fe", "4a", 0, 0, 0], ["Co", "4b", 0.5, 0.5, 0.5], ["Co", "8c", 0.25, 0.25, 0.25]], "relaxed_in": "r²SCAN", "starting_structure": "an ordered model of a disordered alloy, made by putting other elements into a structure from the Materials Project or the Crystallography Open Database and relaxing it with the learned potential PET-OMat"}, "ground_state": {"method": "r²SCAN", "program": "dft", "energy_above_hull_meV_per_atom": 29, "magnetic_order": "ferromagnetic"}, "notes_on_the_results": {"notes": ["Its heat of solution on Fe is 1.04 eV, counted from bcc Mo (space group Im-3m). That is for the growth of the host that favours the solute most, with a chemical potential, counted from the element at 0 K, of −0.44 eV for Fe, in equilibrium with elemental Co. It would be 1.10 eV on Co1 and 1.47 eV on Co2, in the growth that favours each. None of the compounds of Mo that were calculated would form first in that growth, so the heat at saturation is the same. The higher that is, the less dissolves. The host lies 29 meV per atom above its competing phases, which set the chemical potentials. Its own atoms' are on average that much higher, and one element's may be several times that, which would shift the heats.", "Relaxing moves the nearest atoms: 14 Co by 0.03 Å outwards on average. By the cell's stress and the host's bulk modulus, each atom of Mo would swell the crystal by 3.5 Å³, or 32% of a mean atom's volume. The Mo has next to no moment. It changes the crystal's net moment by −4.40 μB."]}, "run_times": {"this_property": ["Choice of a supercell: 4 s on 16 vCPUs (Intel Xeon).", "r²SCAN single point, 3 runs (4 atoms, 3,456 k-points, spin-polarised): 10 s each on 4 vCPUs (AMD EPYC), summing to 30 s.", "r²SCAN single point, 9 runs (64 atoms, spin-polarised): from 37 s (3×3×3 k-mesh) to 3.4 min (6×6×6 k-mesh) on 16 vCPUs (AMD EPYC), summing to 12 min.", "r²SCAN relaxation in a fixed cell, 6 runs (64 atoms, 3×3×3 k-mesh, spin-polarised): from 35 s (4 steps) to 1.8 min (5 steps) on 16 vCPUs (AMD EPYC), summing to 6.8 min.", "Together these used 5.2 vCPU-hours.", "Its runs, timed or not, include those on the perfect crystal, but not any shared ones behind its elements' energies and its competing phases."]}}